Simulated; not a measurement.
{"formula": "C16H12K2O6", "space_group": "P2_1/c", "property": "orbital make-up of the electronic states", "method": {"name": "r²SCAN+rVV10, with Löwdin's projections of the states", "program": "our DFT code", "known_error": "In our tests on 61 crystals, our DFT code and VASP agreed within 0.05 eV on a centre and 1 point on a share nine times in ten, but another choice of orbitals often changes a share by 10 to 60% of itself, and typically moves a centre by 0.1 eV, or by 0.3 for an early metal's d and 0.7 for a metal's p."}, "notes": ["Our DFT code projects the states on free atoms' orbitals, made orthogonal by Löwdin's method, and our own script averages over energy, so counts and shares are approximate.", "A shell's centre is the mean energy of the middle 80% of its filled states, over all its element's atoms, and its marks are the means around their 10% and 90% points. Its count includes its share of the bonds, so a formally empty shell has one too.", "What a shell has below the lowest energy that is counted, as in the 2s bands of N, O and F, is left out, so its count can be short.", "Energies are from the valence-band top, and states are counted down to −12 eV, or −17 for K 3p. A shell may have gaps between its marks, so its centre is a mean and needn't be a level. Weight in a distant band can pull a mark far out, and the centre too.", "The shares of the highest filled and the lowest empty state are means over any states that are degenerate with them. Those within 0.3 eV can differ, since a flatter band nearby can outweigh that state.", "The rest of the states lies in shells that aren't named, such as most elements' outer s, or in no orbital, as between the atoms. Most metals' empty p shells aren't projected on, so their neighbours' counts and shares take in part of that weight.", "The remaining notes are on the crystal's structure and ground state.", "The gap in r²SCAN+rVV10 is typically 20 to 30% too narrow, by our tests."], "values": {"filled_shells": {"K 3p": {"electrons_per_atom": 6.0, "centre_eV": -11.33, "lower_mark_eV": -11.5, "upper_mark_eV": -11.2}, "H 1s": {"electrons_per_atom": 0.7, "centre_eV": -5.73, "lower_mark_eV": -9.9, "upper_mark_eV": -2.6}, "C 2p": {"electrons_per_atom": 2.7, "centre_eV": -4.87, "lower_mark_eV": -9.4, "upper_mark_eV": -0.8}, "O 2p": {"electrons_per_atom": 4.7, "centre_eV": -3.07, "lower_mark_eV": -7.4, "upper_mark_eV": -0.3}}, "shares_within_0.3_eV_of_the_valence_band_top_percent": {"O 2p": 53, "C 2p": 44, "H 1s": 2, "the rest": 2}, "shares_within_0.3_eV_of_the_conduction_band_bottom_percent": {"C 2p": 77, "O 2p": 15, "H 1s": 1, "the rest": 6}, "shares_of_the_highest_filled_state_percent": {"C 2p": 72, "O 2p": 26, "H 1s": 1, "the rest": 1}, "shares_of_the_lowest_empty_state_percent": {"C 2p": 77, "O 2p": 18, "H 1s": 1, "the rest": 5}}, "structure": {"cell": {"a": 18.119, "b": 3.916, "c": 11.206, "beta": 108.36}, "sites": [["K", "4e", 0.0613, 0.1816, 0.1496], ["H", "4e", 0.1917, 0.7118, 0.2439], ["H", "4e", 0.2321, 0.1177, 0.6132], ["H", "4e", 0.3221, 0.5962, 0.7471], ["H", "4e", 0.362, 0.1891, 0.1178], ["H", "4e", 0.4356, 0.6427, 0.5472], ["H", "4e", 0.492, 0.2308, 0.1055], ["C", "4e", 0.1225, 0.7137, 0.9236], ["C", "4e", 0.2022, 0.5956, 0.9281], ["C", "4e", 0.2288, 0.6548, 0.8255], ["C", "4e", 0.2515, 0.0712, 0.5326], ["C", "4e", 0.3015, 0.5457, 0.8263], ["C", "4e", 0.3249, 0.1822, 0.5353], ["C", "4e", 0.3492, 0.1301, 0.4304], ["C", "4e", 0.4678, 0.068, 0.0228], ["O", "4e", 0.0805, 0.6559, 0.3218], ["O", "4e", 0.1012, 0.674, 0.0197], ["O", "4e", 0.4186, 0.2395, 0.4211]], "relaxed_in": "r²SCAN+rVV10", "starting_structure": "a measured one from the Crystallography Open Database"}, "ground_state": {"method": "r²SCAN+rVV10", "program": "our DFT code", "energy_above_hull_meV_per_atom": 178, "magnetic_order": "none"}, "notes_on_the_results": {"notes": ["The highest energy at which K 3p holds most of the states is −11.17 eV, and the next band begins 0.60 eV above that."]}, "run_times": {"this_property": ["Our DFT code, r²SCAN+rVV10 single point with density of states (72 atoms, 63 k-points, 336-point k-mesh for the density of states): 2.9 min on 16 vCPUs (AMD EPYC)."]}}